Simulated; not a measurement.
{"formula": "CuCl", "space_group": "F-43m", "property": "the optical frequencies, with the atoms that move in each", "method": {"name": "lattice dynamics at Γ, starting from the crystal as relaxed in r²SCAN+D4", "program": "our DFT code", "run_in": "r²SCAN+D4", "as_run": ["Our DFT code calculated the vibrations at Γ from displacements in r²SCAN+D4, for the relaxed crystal."], "in_general": "The harmonic frequencies at the zone centre of the primitive cell are calculated in the ground state's own method and magnetic order, for a metal or an insulator. They leave out the longitudinal shift, anharmonicity and the rest of the zone, so they can't show that a crystal is stable. Against 15 or more crystals' measurements, r²SCAN's and HSE06's highest frequency was typically 2 or 3% off, more if soft. Our DFT code gives the force constants, or VASP the forces on displaced atoms, from which our own scripts take them. The scripts impose the crystal's symmetry and the acoustic sum rule, and find the modes."}, "notes": ["Our DFT code calculated the vibrations at Γ from displacements in r²SCAN+D4, for the relaxed crystal."], "values": {"lowest_optical_vibration_at_Γ_in_cm⁻¹": 164, "highest_vibration_at_Γ_without_the_longitudinal_shift_in_cm⁻¹": 164}, "structure": {"cell": {"a": 5.331}, "sites": [["Cu", "4a", 0, 0, 0], ["Cl", "4c", 0.25, 0.25, 0.25]], "relaxed_in": "r²SCAN+D4", "starting_structure": "a measured one from the Crystallography Open Database"}, "notes_on_the_results": {"notes": ["Optical vibrations at Γ in cm⁻¹: 164 (×3). Its kinetic energy is 64% Cl and 36% Cu. In a polar crystal these are the transverse frequencies.", "Each element's frequency in cm⁻¹, if one of its atoms moved in every primitive cell, all in step, with the other atoms held, as a root mean square over sites and directions: Cu 98 and Cl 131. That leaves out the forces between an atom and its own copies, the nearest 3.8 Å away, so an atom that moved alone could be far faster. The root mean square of all the frequencies at Γ, with the three acoustic ones as zero, is 116 cm⁻¹."]}, "run_times": {"this_calculation": ["Our DFT code, r²SCAN+D4 finite-difference Γ-point phonons with their ground state (2 atoms, 8×8×8 k-mesh): 6 s on 4 vCPUs (Intel Xeon)."]}}